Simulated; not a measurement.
{"formula": "GeTe", "space_group": "R3m", "property": "band gap", "method": {"name": "HSE06, without phonons or spin–orbit coupling, but for the values that name the coupling", "program": "dft"}, "notes": ["HSE06's band edges were sought on its k-mesh, at points where the ground state's bands lie at or near their edges, and where its own levels pointed to a narrower gap. So a place that symmetry doesn't fix is usually taken from those bands, and is only rough.", "The change that spin–orbit coupling makes to the gap is from HSE06 made self-consistent with it.", "In our tests on 16 gaps under 4 eV, HSE06 with the coupling was 0.2 eV narrower than measured on average, and it can be 1 eV narrower in an ionic crystal.", "Coordinates of k are in the reciprocal axes of the conventional cell.", "The remaining notes are on the crystal's structure and ground state.", "A real form can lie above another if it is made at high pressure or temperature. DFT can also misrank two forms, as r²SCAN puts rutile above anatase, and hcp Co above bcc."], "caution": "The crystal's structure or ground state is in some doubt; see the notes after the results.", "values": {"band_gap_eV": 0.72, "gap_type": "indirect", "valence_top_at": "near k = (0.17, 0, 0.76)", "conduction_bottom_at": "zone-boundary point k = (0.5, 0, 0.5)", "least_direct_gap_eV": 0.97, "least_direct_gap_at": "zone-boundary point k = (0.5, 0, 0.5)", "band_gap_with_spin_orbit_eV": 0.63, "least_direct_gap_with_spin_orbit_eV": 0.93}, "measured": ["The measured band gap is 0.6 eV, at an unstated temperature, taken here to be of the form with space group R3m (quoted by Nakamura et al., Scientific Reports, 2020).", "A measured gap includes the effects of vibrations and of spin–orbit coupling, which usually narrow it, and an optical one is lower again by the exciton's binding. Where the gap is indirect, a value that isn't said to be direct or indirect may be the lowest direct gap.", "Measured: band gap 0.6 eV (distorted rock salt).", "Measured: optical gap 0.5 eV.", "Measured: optical gap 0.8 eV (crystalline, approximate absorption edge, probably Burstein-shifted above the true gap)."], "structure": {"cell": {"a": 4.172, "c": 10.811}, "sites": [["Ge", "3a", 0, 0, 0], ["Te", "3a", 0, 0, 0.4677]], "relaxed_in": "r²SCAN+rVV10", "starting_structure": "a calculated one from the Materials Project"}, "ground_state": {"method": "r²SCAN+rVV10", "program": "dft", "energy_above_hull_meV_per_atom": 24, "band_gap_eV": 0.51, "band_gap_with_spin_orbit_eV": 0.43, "magnetic_order": "none"}, "notes_on_the_results": {"notes": ["The remaining notes are on the crystal's structure and ground state.", "The crystal lies 24 meV per atom above another structure of this formula, one from Alexandria in space group R-3m, whose strongest bonds, judged by their lengths, form layers."], "on_the_method": {"known_error": "In our tests on 27 semiconductors to which it gave under 1 eV, HSE06 missed the measured gap by 0.2 eV on average."}}, "run_times": {"this_property": ["HSE06 single point with band energies, 2 runs (2 atoms): 3 s (4×4×4 k-mesh, bands at 1 k-point) and 58 s (7×7×7 k-mesh, bands at 8 k-points) on 16 vCPUs.", "HSE06+SOC single point with band energies (2 atoms, 4×4×4 k-mesh, bands at 1 k-point): 11 s on 16 vCPUs (AMD EPYC).", "Together these used 19 vCPU-minutes."]}}